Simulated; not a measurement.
{"formula": "Ca6GaN5", "space_group": "P6_3/mcm", "property": "band gap under pressure", "method": {"name": "r²SCAN, from cells of slightly less and more volume with the shape and atoms relaxed, at 0 K", "program": "dft", "known_error": "In our tests of r²SCAN on nine mostly stiff crystals without moments, the gap's dE/d ln V was on average 1.0 eV from the measured one and its dE/dP 7 meV per GPa, though a soft crystal's error per GPa can be many times that."}, "caution": "Some of these results are doubtful; see the notes after them.", "structure": {"cell": {"a": 6.287, "c": 12.131}, "sites": [["Ca", "12k", 0.4099, 0, 0.1228], ["Ga", "2a", 0, 0, 0.25], ["N", "4d", "1/3", "2/3", 0], ["N", "6g", 0.7036, 0, 0.25]], "relaxed_in": "r²SCAN", "starting_structure": "a calculated one from the Materials Project"}, "values": {"gap_slope_with_pressure_meV_per_GPa": -10.5, "gap_slope_with_log_volume_eV": 0.83, "least_direct_gap_slope_with_log_volume_eV": 1.26, "hydrostatic_bulk_modulus_GPa": 78.6}, "ground_state": {"method": "r²SCAN", "program": "dft", "energy_above_hull_meV_per_atom": 0, "band_gap_eV": 1.07, "magnetic_order": "none"}, "notes_on_the_results": {"notes": ["With 2% less and more volume (steps of 0.02 in ln V), and the shape and atoms relaxed, the pressure changes by +1.63 and −1.51 GPa, which is a bulk modulus of 78.6 GPa. Each 1% of volume changes a by 0.32% and c by 0.35%.", "The r²SCAN gap changes by −19 meV when squeezed and by +14 meV when stretched, so dE/d ln V is 0.83 eV and dE/dP is −10.5 meV per GPa.", "The least direct gap changes by −28 meV when squeezed and by +22 meV when stretched, so its dE/d ln V is 1.26 eV and its dE/dP is −16.0 meV per GPa.", "A slope of under 1 eV in the volume is within the method's error, so even its sign is unsure.", "The remaining notes are on the crystal's structure and ground state.", "At its size, the gap in r²SCAN is typically 20 to 40% too narrow, by our tests, and can be under half the real one."]}, "run_times": {"this_property": ["r²SCAN relaxation in a fixed cell, 5 runs (24 atoms, 108 k-points): from 8 s (1 step) to 17 s (4 steps) on 16 vCPUs (AMD EPYC), summing to 58 s.", "r²SCAN single point with band energies, 3 runs (24 atoms, 32 k-points, bands at 35 k-points): 10 to 11 s each on 16 vCPUs (AMD EPYC), summing to 32 s.", "Together these used 24 vCPU-minutes."]}}